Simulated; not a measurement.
{"formula": "CsWBr6", "space_group": "R3m", "property": "orbital make-up of the electronic states", "method": {"name": "r²SCAN+U+rVV10 (U = 3 eV on W), with Löwdin's projections of the states", "program": "our DFT code", "known_error": "In our tests on eleven compounds of Cr to Ni, VASP's U, which acts on other orbitals than our DFT code's, gave the d states 1 to 9 points more of the valence edge, in one made the lowest empty state another band's, and moved the d states' centre up by up to 0.4 eV and the anion's p down by up to 0.6 in the five where those were compared, while another choice of orbitals often changes a share by 10 to 60% of itself."}, "notes": ["Our DFT code projects the states on free atoms' orbitals, made orthogonal by Löwdin's method, and our own script averages over energy, so counts and shares are approximate.", "A shell's centre is the mean energy of the middle 80% of its filled states, over all its element's atoms, and its marks are the means around their 10% and 90% points. Its count includes its share of the bonds, so a formally empty shell has one too.", "Energies are from the valence-band top, and states are counted down to −17 eV. A shell may have gaps between its marks, so its centre is a mean and needn't be a level. Weight in a distant band can pull a mark far out, and the centre too.", "The U lowers the filled states of the shell that it acts on and raises the empty ones, so these figures depend on its size.", "The shares of the highest filled and the lowest empty state are means over any states that are degenerate with them. Those within 0.3 eV can differ, since a flatter band nearby can outweigh that state.", "The rest of the states lies in shells that aren't named, such as most elements' outer s, or in no orbital, as between the atoms. Most metals' empty p shells aren't projected on, so their neighbours' counts and shares take in part of that weight.", "The empty d shell of Cs isn't projected on, so the other atoms' shares take in part of that weight.", "These states are calculated without spin–orbit coupling, which would split Br 4p, Cs 5p and W 5d.", "The remaining notes are on the crystal's structure and ground state.", "The magnetic orders were compared without spin–orbit coupling, which is strong on W, and can change which is lowest.", "r²SCAN+U+rVV10 can choose the wrong magnetic order, or give one to a crystal that really has none.", "With a U, an order of the d orbitals can distort a crystal far more than it really does."], "caution": "The crystal's structure or ground state is in some doubt; see the notes after the results.", "structure": {"cell": {"a": 7.462, "c": 18.19}, "sites": [["Cs", "3a", 0, 0, 0], ["W", "3a", 0, 0, 0.2493], ["Br", "9b", 0.1587, 0.8413, 0.3286], ["Br", "9b", 0.1742, 0.8258, 0.8375]], "relaxed_in": "r²SCAN+U+rVV10 (U = 3 eV on W)", "starting_structure": "a calculated one, made by putting other elements into a structure from the Materials Project or the Crystallography Open Database and relaxing it with the learned potential PET-OMat"}, "values": {"filled_shells": {"Cs 5p": {"electrons_per_atom": 6.0, "centre_eV": -6.84, "lower_mark_eV": -6.9, "upper_mark_eV": -6.5}, "W 5d": {"electrons_per_atom": 4.3, "centre_eV": null, "lower_mark_eV": null, "upper_mark_eV": -1.5}, "Br 4p": {"electrons_per_atom": 5.3, "centre_eV": -1.88, "lower_mark_eV": -3.9, "upper_mark_eV": -0.5}}, "shares_within_0.3_eV_of_the_valence_band_top_percent": {"Br 4p": 73, "W 5d": 26, "the rest": 1}, "shares_within_0.3_eV_of_the_conduction_band_bottom_percent": {"W 5d": 65, "Br 4p": 33, "the rest": 2}, "shares_of_the_highest_filled_state_percent": {"Br 4p": 66, "W 5d": 32, "the rest": 1}, "shares_of_the_lowest_empty_state_percent": {"W 5d": 67, "Br 4p": 30, "the rest": 2}, "other_spins_edge_below_the_valence_band_top_eV": 0.22, "other_spins_edge_above_the_conduction_band_bottom_eV": 0.69, "top_and_bottom_have_opposite_spins": false}, "ground_state": {"method": "r²SCAN+U+rVV10", "program": "our DFT code", "energy_above_hull_meV_per_atom": 40, "magnetic_order": "ferromagnetic"}, "notes_on_the_results": {"notes": ["Part of W 5d lies far down, among the s bands, which pull its lower mark down to −8.1 eV, and can pull its centre too, which comes out at −3.58 eV, so neither is given as a value.", "The highest energy at which Cs 5p holds most of the states is −6.74 eV, and the next band begins 1.65 eV above that.", "The remaining notes are on the crystal's structure and ground state.", "The crystal's structure is within 0.1 Å of space group F-43m.", "The crystal's relaxation began in space group F-43m with 8 atoms in the primitive cell, and didn't keep that symmetry.", "Another structure of this formula, one built by analogy with a form of CsWCl₆, in space group C2/c, lies 37 meV per atom below the crystal.", "The electrons with a U may settle in several states, and this is the lowest that a search found in this cell.", "The gap in r²SCAN+U+rVV10 may be too narrow, but a U on Mo or W can also open a gap in a crystal that is really a metal."]}, "run_times": {"this_property": ["Our DFT code, r²SCAN+U+rVV10 single point with density of states (8 atoms, 4×4×4 k-mesh, 9×9×9 k-mesh for the density of states, spin-polarised): 85 s on 16 vCPUs (Intel Xeon)."]}}